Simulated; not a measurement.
{"formula": "Ca3Ag4Au4", "space_group": "Immm", "property": "plasma frequency and Fermi velocity", "method": {"name": "r²SCAN", "program": "The DFT code and BoltzTraP2 26.3.1", "known_error": "In our tests on 28 metals, its plasma frequencies missed the measured ones by 13% in the median and were mostly too high, most of all in the magnets Fe and FeSn, at 1.7 and 2.6 times the measured."}, "notes": ["BoltzTraP2 interpolated the bands from 2615 irreducible k-points. The sums over the Fermi surface are at 300 K, without spin–orbit coupling. The plasma frequency is Drude's, unscreened. All electrons are taken to have one mean free path λ, which isn't calculated. Correlations that make electrons heavier are left out."], "structure": {"cell": {"a": 4.357, "b": 7.61, "c": 14.792}, "sites": [["Ca", "2a", 0, 0, 0], ["Ca", "4j", 0.5, 0, 0.3704], ["Ag", "8l", 0, 0.3016, 0.3264], ["Au", "4h", 0, 0.1837, 0.5], ["Au", "4i", 0, 0, 0.218]], "relaxed_in": "r²SCAN", "starting_structure": "a calculated one from the Alexandria database"}, "values": {"plasma_frequency_eV": 4.16, "rms_fermi_velocity_1e5_m_per_s": 6.79, "resistivity_times_mean_free_path_1e-16_ohm_m2": 20.4, "lowest_plasma_frequency_eV": 3.73, "highest_plasma_frequency_eV": 4.74, "resistivity_times_mean_free_path_along_best_axis_1e-16_ohm_m2": 16.8, "resistivity_times_mean_free_path_along_worst_axis_1e-16_ohm_m2": 24.4}, "ground_state": {"method": "r²SCAN", "program": "dft", "energy_above_hull_meV_per_atom": 53, "magnetic_order": "none"}, "notes_on_the_results": {"notes": ["The plasma frequency is 4.74 eV along b, 3.96 along a and 3.73 along c, with a root mean square of 4.16. On their own k-mesh, these sums have 0.32 states per eV and atom at the Fermi level.", "The resistivity times λ is 16.8 × 10⁻¹⁶ Ω m² along b, 21.3 along a and 24.4 along c, with a harmonic mean of 20.4."]}, "run_times": {"this_property": ["r²SCAN single point with band energies, 12 runs (11 atoms, 192 k-points): from 14 s (bands at 60 k-points) to 32 s (bands at 871 k-points) on 16 vCPUs (AMD EPYC), summing to 4.7 min.", "BoltzTraP2, band interpolation and Boltzmann transport, 5 runs (11 atoms, 5 bands): from 6 s (60 irreducible k-points) to 40 s (2,615 irreducible k-points) on 4 vCPUs (Intel Xeon), summing to 75 s.", "Together these used 80 vCPU-minutes."]}}